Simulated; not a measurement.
{"formula": "MgIrGa2", "space_group": "P2_1/c", "property": "barrier to an atom's migration", "of": {"atom": "Mg", "mechanism": "interstitial", "path": "the easiest"}, "method": {"name": "r²SCAN in a supercell, on paths from nudged elastic bands in the learned potential PET-MAD", "program": "The DFT code, with UPET 0.3.1 and ASE 3.30 for the paths", "known_error": "For insulators' own interstitials we have compared only four barriers with measurements, and plain r²SCAN was 0.2 to 0.4 eV too low for F in three fluorites, and 0.06 for Ag in AgBr."}, "notes": ["The barrier is the least energy, above the lowest form of one isolated interstitial, at which the hops that were found join into an endless path. The energy to make the interstitial, its binding to other defects, and zero-point motion are left out.", "The supercell has 64 atoms and repeats every 10.5 Å, with the crystal's lattice held. The supercell is neutral, but its interstitial may pass charge to the crystal's bands, and a real one may be charged.", "The potential's own figures, the hops' lengths and the size corrections come from structures that the learned potential PET-MAD relaxed and DFT didn't. The potential was trained on r²SCAN.", "Each energy has its own size correction, for the strain between the defect and its periodic copies, which the potential finds in a cell of 320 atoms.", "For such a defect a potential can be much farther from DFT than for a simple ion in a salt.", "The search follows a limited number of forms and hops, and can miss a lower path.", "Fixed settings of the search for hops, unless a run says otherwise: BFGS relaxes the defect's forms to 0.015 eV/Å or for 150 steps, whichever comes first. Each hop is first relaxed halfway along, in up to 5 of the roomiest ways past the atoms in between. Only hops that may bear on a barrier, and a few more, get a band, by one of those ways. Another way gets one only if its middle lies below that band's top, so a lower way can be missed. A band starts with 5 to 9 images between its ends, and has springs of 1 eV/Å² and the improved tangent. FIRE moves it to 0.3 eV/Å or for 25 steps, and then, with its top image climbing and looser limits for the others, to 0.04 eV/Å or for 80 steps. A band that passes a resting place is split there. A top image that hasn't settled is then moved on its own, by BFGS. A hop is given up if its ends relax to other places, if over 0.12 eV/Å is left on its top image, or if an atom jumps over 2.2 Å between images. In a larger cell BFGS relaxes each form and saddle to 0.01 eV/Å or for 110 steps, with a saddle kept from moving along its unstable mode, or along its band if none is found. It counts as lost there if its fastest atom's distance to one of its 4 nearest neighbours changes by over 0.3 Å. Any band still running 120 minutes into the search is stopped, and so is any relaxation at 180 minutes.", "Fixed settings of the denser bands in PET-MAD: up to 12 hops that still have no saddle, and may decide the easiest path or the barrier that was asked for, get such bands from two starts, and keep the lower. Those have 7 to 35 images between their ends, whatever number the run has set, and springs of 5 eV/Å². FIRE moves them whole for up to 250 steps, and only then do their top images climb, by BFGS. They are given up 220 minutes into the search, and in this potential the search's other two limits on time are 180 minutes longer than usual.", "Fixed settings of DFT's correction of a hop: it takes up to 10 quasi-Newton steps, which start from the potential's force constants and move no atom over 0.2 Å. They end once the next is predicted to change the energy by under 0.02 eV, or 0.06 after the last that is allowed, and that change is added. A saddle whose first forces reach 0.15 eV/Å (rms) is also tested by a step off it, if any step is left.", "The values leave out spin–orbit coupling.", "The remaining notes are on the crystal's structure and ground state.", "In an intermetallic compound, boride, carbide or silicide of a transition metal, the gap in r²SCAN can be too wide as well as too narrow."], "caution": "Some of these results are doubtful; see the notes after them.", "structure": {"cell": {"a": 5.228, "b": 7.523, "c": 8.189, "beta": 125.07}, "sites": [["Mg", "4e", 0.1939, 0.0487, 0.3057], ["Ir", "4e", 0.2903, 0.1029, 0.6965], ["Ga", "4e", 0.2209, 0.7234, 0.0835], ["Ga", "4e", 0.3731, 0.1359, 0.0324]], "relaxed_in": "r²SCAN", "starting_structure": "a guess, made by putting other elements into another crystal's structure, and relaxing or resizing it with learned potentials"}, "values": {"barrier_eV": 0.5, "path_crosses_the_crystal": "along b", "hops_calculated_in_DFT": [{"between": "form A and form A", "atoms_move_by_Å": [2.44, 2.41], "saddle_above_the_lowest_form_eV": 0.5}], "energy_above_the_lowest_form_eV": {"form A": 0.0, "form B": 0.22}, "neighbours_of_the_atom_that_moves_farthest": {"at_the_limiting_saddle": "2 Ir at 2.59 to 2.66 Å, 5 Ga at 2.60 to 2.98 Å and 2 Mg at 2.63 to 2.99 Å", "nearest_other_atom_there": "Ir at 3.12 Å", "nearest_Ir_there_had_they_not_moved": "2.52 to 2.72 Å", "nearest_Ir_when_it_is_on_its_lattice_site": "4 at 2.77 to 2.97 Å"}, "size_correction_in_the_barrier_eV": -0.04, "by_the_learned_potential_alone": {"barrier_eV": 0.52, "energies_along_the_limiting_hop_without_size_correction_eV": [0.01, 0.18, 0.43, 0.56, 0.47, 0.19, 0.0], "limiting_hop_bows_by_Å": 0.3}}, "ground_state": {"method": "r²SCAN", "program": "dft", "energy_above_hull_meV_per_atom": 0, "magnetic_order": "none"}, "notes_on_the_results": {"notes": ["As the potential relaxes it, without DFT, the interstitial can rest in several forms. Form A is at (0.74, 0.24, 0.10), with 4 Ga at 2.50 to 2.89 Å, 4 Ir at 2.69 to 3.03 Å and 3 Mg at 2.73 to 2.90 Å. Form B, which is 0.10 eV higher, is at (0.36, 0.13, 0.03), with 4 Ga at 2.62 to 2.85 Å, 3 Ir at 2.64 to 2.69 Å and 3 Mg at 2.85 to 2.94 Å (2 atoms of Ga have moved up to 2.8 Å).", "The interstitial and the saddle were both started with a spin, and ended with none.", "On the potential's interstitial and saddle, r²SCAN found forces of 0.13 eV/Å (rms). Relaxing them in r²SCAN moved atoms by up to 0.17 Å. That took 1 step for the interstitial and 1 step for the saddle.", "Of 40 candidate hops, the potential has a finished band for 27. With no correction for the cell's size, it has the limiting hop's top at 0.56 eV. The lowest hops that this calculation left to the potential are one from form A to form B, of 1.89 Å, with its top at 0.78 eV; one from form A to form B, in which 2 atoms move, but not in step, by 2.85 and 2.41 Å, at 1.05 eV by a path that bows 2.1 Å; one from form A to form B, in which 2 atoms move together, by 2.94 and 2.41 Å, at 1.25 eV. Those with no finished band include one from form B to form B, in which 2 atoms move, by 3.67 and 2.93 Å, whose roughly relaxed middle lies at 1.02 eV.", "Joining hops into one network in all three directions takes 1.25 eV, by a calculation that rests partly on structures which only the potential relaxed. As the potential relaxes it, the path of the 1.25 eV hop bows 2.2 Å, so there may be other ways between its ends, which weren't followed.", "In the supercell the potential has 0.56 eV for the saddle that limits its own easiest path, and on the same structures, with no atom moved, a second potential, PET-OMat, has 0.50 eV.", "The remaining notes are on the crystal's structure and ground state.", "Learned potentials relaxed some other structures of this formula and put them higher, and DFT didn't calculate them, so one may still be lower."]}, "run_times": {"this_property": ["The learned potential PET-MAD, relaxations and nudged elastic bands for an interstitial's hops, then single points of the smaller cell in PET-OMat (65 atoms, at least 27 paths, minima and saddles relaxed again with 321 atoms): 4.5 h on 16 vCPUs (AMD EPYC).", "The learned potential PET-MAD, finite-difference Hessian to precondition DFT's steps, 3 runs (65 atoms): 64 to 69 s each on 4 vCPUs (AMD EPYC), summing to 3.3 min.", "r²SCAN single point, 6 runs (65 atoms, 4 k-points, spin-polarised): 33 to 50 s each on 16 vCPUs, summing to 3.9 min.", "Together these used 73 vCPU-hours."]}}